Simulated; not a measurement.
{"reaction": "GeEt2 → GeHEt + C2H4", "what": "β-Hydride elimination from Et in diethylgermanium, in the gas", "ligands": {"Et": "ethyl"}, "about": "Each species is calculated as one uncharged molecule in vacuum, in its lowest form found, whatever its form in a real solid, liquid or vapour. Molecules are chosen to fill series, and some have never been made.", "series": ["β-Hydride elimination from Et in MEt2, in the gas", "β-Hydride elimination from X in GeX2, in the gas"], "method": {"program": "The DFT code, in Gaussian basis sets, with all electrons and scalar relativity (X2C).", "structures": "Shapes, conformers and spins were searched with the learned potential OrbMol-v2. The lowest few of each spin were then relaxed in PBE0-D3(BJ), which also gave the harmonic vibrations. That used x2c-TZVPPall on C and H, and the energies' basis on other atoms.", "energies": "Single points on those structures, each with a search for lower electronic states, in x2c-TZVPPall (quadruple zeta from K on) with added diffuse functions, and with no counterpoise correction. Open shells are unrestricted, and so is a singlet where that lowers it. Each species has the spin that is lowest in ωB97M-V, which is the main method. ωB97M(2) is a double hybrid.", "CCSD(T)": "On restricted Hartree–Fock orbitals, in x2c-TZVPPall, plus MP2's change on going to x2c-QZVPPall with added diffuse functions. Hf to Hg instead have cc-pwCVTZ-PP and cc-pwCVQZ-PP, with core potentials. The valence is correlated, with any shells just under it, and the rest is frozen. It isn't extrapolated to a complete basis.", "thermal_terms": "An ideal gas at 1 bar, of rigid rotors with PBE0-D3(BJ)'s unscaled harmonic vibrations. The entropy of modes under about 100 cm⁻¹ is damped by Grimme's formula. Only one conformer counts, so entropies and free energies of floppy molecules are rough. All the methods share these terms, and the spin–orbit shift.", "charges_and_bond_orders": "Intrinsic charges and spin populations come from the DFT code's own form of intrinsic atomic orbitals, and bond orders are Wiberg–Mayer indices in similar orbitals.", "spin_orbit_coupling": "Only degenerate radicals' first-order lowering is counted, from their PBE0 orbitals, or for a free atom from the DFT code's built-in PBE atom."}, "check_against_measurements": "This kind of step is unchecked, as the check had no such case. On 16 measured enthalpies of reductive elimination (of H2, CH4, SiH4 or a halogen, mostly from groups 13 and 14), ωB97M-V is off by a mean of 11 kJ/mol (3.7%), and passes the marks that were set beforehand.", "check_of_the_search": "Of 139 random reactions that were searched again, with 2.5 times the effort and other random starts, 0 of 263 species and 2 of 32 saddles came out over 4 kJ/mol lower. The largest fall in a barrier was 41 kJ/mol (13%). The reaction enthalpies moved by a mean of 0.1 kJ/mol (0.04%). That leaves out 1 whose repeat hadn't ended.", "products_less_reactants": {"enthalpy_at_298_K_kJ_per_mol": {"ωB97M-V": 116.4, "PBE0-D3(BJ)": 131.1, "r²SCAN-D4": 123.8, "ωB97M(2)": 119.6, "CCSD(T)": 114.9}, "agreement": "The 5 values agree on its sign. They span 16 kJ/mol, or 14% of ωB97M-V's.", "its_parts_kJ_per_mol": {"ωB97M-V electronic energy": 132.9, "spin–orbit shift": 0.0, "PBE0-D3(BJ) zero-point energy": -18.5, "heating to 298 K": 2.0}, "PBE0-D3(BJ)_entropy_at_298_K_J_per_mol_K": 151, "ωB97M-V_Gibbs_energy_at_1_bar_kJ_per_mol": {"298 K": 71, "500 K": 39, "700 K": 7}, "D3(BJ)_dispersion's_part_of_PBE0's_value_kJ_per_mol": 8.4}, "barrier": {"path": "One step, in the reactant's spin, in which a hydrogen moves from the ligand's β carbon to the centre, through a four-membered ring. No other mechanism was searched, and one may be faster.", "search": "It's the lowest found in 24 tries with the learned potential OrbMol-v2, refined in PBE0-D3(BJ). Only the potential's own saddle, which lies close by, was followed downhill to both sides.", "check_against_measurements": "This reaction counts as unchecked, as the check had too few cases like it. A check on 9 measured activation energies (of β-hydride elimination from alkyls of B, Al and Ga, and of the decay of SiH4, Si2H6 and GeH4) missed its marks, as only 5 gave a saddle in PBE0. With ωB97M-V added for such saddles, 9 of the same cases give one, and ωB97M-V is off by a mean of 10 kJ/mol (6.3%), and most on Si2H6, whose saddle lies under its products. Its changes between like molecules are 83% off, and too few are clear for a verdict.", "notes": ["In enthalpy the saddle lies below the separate products, so parting those takes more than this barrier."], "from_the_separate_reactants_to_the_saddle_without_tunnelling": {"enthalpy_at_298_K_kJ_per_mol": {"ωB97M-V": 73.8, "PBE0-D3(BJ)": 63.7, "r²SCAN-D4": 48.3, "ωB97M(2)": 71.2, "CCSD(T)": 67.6}, "agreement": "The 5 values agree on its sign. They span 26 kJ/mol, or 35% of ωB97M-V's.", "its_parts_kJ_per_mol": {"ωB97M-V electronic energy": 84.9, "spin–orbit shift": 0.0, "PBE0-D3(BJ) zero-point energy": -8.4, "heating to 298 K": -2.7}, "PBE0-D3(BJ)_entropy_at_298_K_J_per_mol_K": -13, "ωB97M-V_Gibbs_energy_at_1_bar_kJ_per_mol": {"298 K": 78, "500 K": 79, "700 K": 81}, "D3(BJ)_dispersion's_part_of_PBE0's_value_kJ_per_mol": -0.8}, "saddle_in_PBE0-D3(BJ)": {"imaginary_wavenumber_cm⁻¹": 634, "breaking": [{"bond": "C–H", "length_Å": 1.789, "order": 0.2}, {"bond": "Ge–C", "length_Å": 2.127, "order": 0.64}], "forming": [{"bond": "Ge–H", "length_Å": 1.627, "order": 0.71}], "moving_hydrogen's_intrinsic_charge_e": -0.05, "centre's_intrinsic_charge_e": 0.32, "atoms_Å": "Ge 0.000 0.000 0.000; C 1.592 -1.631 -0.525; C 0.872 -1.090 -1.605; H 2.626 -1.357 -0.367; H 1.268 -0.547 0.861; H 1.265 -2.543 -0.044; H 1.373 -0.424 -2.294; H 0.044 -1.655 -2.014; C -1.379 -1.559 2.103; C -1.330 -1.396 0.591; H -2.169 -2.246 2.421; H -1.563 -0.605 2.604; H -0.432 -1.943 2.490; H -2.304 -1.066 0.214; H -1.122 -2.352 0.103"}}, "rates": {"method": "Transition-state theory for this one path, with no tunnelling or recrossing. It's capped where the step or its reverse would outrun the collisions of hard spheres 5 Å across. It's the forward rate alone, in the high-pressure limit, so a small molecule at a reactor's pressure can be far slower, and a surface far faster. The rates aren't checked against measurements, and an error of 10 kJ/mol changes one 8-fold at 300 °C. The methods share their entropies, whose error can be tenfold too, and isn't in the spread.", "200 °C": {"log10_of_the_rate_per_s": {"ωB97M-V": 4.3, "PBE0-D3(BJ)": 3.5, "r²SCAN-D4": 4.3, "ωB97M(2)": 4.5, "CCSD(T)": 4.9}, "spread_across_methods_in_powers_of_ten": 1.4, "in_ωB97M-V": {"set_by": "the saddle", "ΔH_kJ_per_mol": 73, "log10_of_the_prefactor_of_exp(−ΔH/RT)_per_s": 12.3}}, "300 °C": {"log10_of_the_rate_per_s": {"ωB97M-V": 5.8, "PBE0-D3(BJ)": 6.0, "r²SCAN-D4": 6.7, "ωB97M(2)": 6.0, "CCSD(T)": 6.4}, "spread_across_methods_in_powers_of_ten": 0.9, "in_ωB97M-V": {"set_by": "the saddle", "ΔH_kJ_per_mol": 73, "log10_of_the_prefactor_of_exp(−ΔH/RT)_per_s": 12.4}}, "400 °C": {"log10_of_the_rate_per_s": {"ωB97M-V": 6.9, "PBE0-D3(BJ)": 7.7, "r²SCAN-D4": 8.4, "ωB97M(2)": 7.1, "CCSD(T)": 7.4}, "spread_across_methods_in_powers_of_ten": 1.5, "in_ωB97M-V": {"set_by": "the saddle", "ΔH_kJ_per_mol": 72, "log10_of_the_prefactor_of_exp(−ΔH/RT)_per_s": 12.5}}}, "species": [{"species": "GeEt2", "name": "diethylgermanium", "formula": "C4H10Ge", "spin": "singlet", "spins_tried": ["singlet", "triplet"], "starts_relaxed": {"by the learned potential": 38, "by DFT, until clearly higher": 5}, "in_PBE0-D3(BJ)": {"bonds_to_the_centre": [{"ligand": "Et", "count": 2, "distances_Å": {"Ge–C": 1.995}, "bond_order": 0.96, "relaxed_force_constant_N_per_m": 206, "ligand's_intrinsic_charge_e": -0.25}], "angles_degrees": {"C–Ge–C": [96]}, "centre's_charge_e": {"intrinsic": 0.5, "Bader": 0.83}, "dipole_moment_D": 1.01, "highest_filled_level_eV": -5.94, "orbital_gap_eV": 3.78, "zero_point_energy_kJ_per_mol": 336.1, "entropy_at_298_K_J_per_mol_K": 374, "strongest_harmonic_infrared_bands_[cm⁻¹,km/mol]": [[523, 28], [2999, 43], [3034, 98], [3098, 51], [3108, 67]], "atoms_Å": "Ge 0.000 0.000 0.000; C 1.936 -0.177 -2.264; C 0.455 -0.237 -1.927; H 2.119 -0.242 -3.340; H 2.388 0.754 -1.912; H 2.486 -0.995 -1.793; H -0.094 0.571 -2.431; H -0.006 -1.164 -2.288; C -2.783 -0.303 1.038; C -1.904 -0.568 -0.173; H -3.794 -0.700 0.912; H -2.878 0.767 1.236; H -2.366 -0.755 1.941; H -2.323 -0.126 -1.084; H -1.842 -1.646 -0.382"}}, {"species": "GeHEt", "name": "ethylhydridogermanium", "formula": "C2H6Ge", "spin": "singlet", "spins_tried": ["singlet", "triplet"], "starts_relaxed": {"by the learned potential": 30, "by DFT, until clearly higher": 4}, "in_PBE0-D3(BJ)": {"bonds_to_the_centre": [{"ligand": "H", "count": 1, "distances_Å": {"Ge–H": 1.595}, "bond_order": 0.97, "relaxed_force_constant_N_per_m": 206, "ligand's_intrinsic_charge_e": -0.12}, {"ligand": "Et", "count": 1, "distances_Å": {"Ge–C": 1.99}, "bond_order": 0.98, "relaxed_force_constant_N_per_m": 212, "ligand's_intrinsic_charge_e": -0.23}], "angles_degrees": {"C–Ge–H": [93]}, "centre's_charge_e": {"intrinsic": 0.35, "Bader": 0.82}, "dipole_moment_D": 0.86, "highest_filled_level_eV": -6.33, "orbital_gap_eV": 3.79, "zero_point_energy_kJ_per_mol": 183.5, "entropy_at_298_K_J_per_mol_K": 305, "strongest_harmonic_infrared_bands_[cm⁻¹,km/mol]": [[518, 27], [712, 60], [1875, 390], [3035, 38], [3108, 33]], "atoms_Å": "Ge 0.000 0.000 0.000; H -1.195 -0.772 0.722; C 0.043 0.307 -2.958; C -0.766 -0.283 -1.814; H 0.154 1.389 -2.852; H 1.051 -0.114 -2.994; H -0.421 0.122 -3.930; H -0.900 -1.366 -1.928; H -1.787 0.119 -1.788"}}, {"species": "C2H4", "name": "ethylene", "formula": "C2H4", "smiles": "C=C", "spin": "singlet"}], "run_times": ["search over shapes, conformers and spins, with the learned potential OrbMol-v2, 3 runs (6 to 15 atoms): 14 to 63 s each on 4 vCPUs (AMD EPYC).", "PBE0-D3(BJ) relaxations and vibrations, in the DFT code, 3 runs (6 to 15 atoms): 10 to 306 s each on 4 vCPUs (AMD EPYC).", "single points in four functionals, with PBE0's charges and bond orders, in the DFT code, 4 runs (6 to 15 atoms): 17 to 162 s each on 4 vCPUs (AMD EPYC).", "CCSD(T) in a triple-zeta basis, and MP2 in a quadruple-zeta one, in the DFT code, 2 runs (15 atoms): 70 to 79 s each on 16 vCPUs (AMD EPYC).", "CCSD(T) in a triple-zeta basis, and MP2 in a quadruple-zeta one, in the DFT code (9 atoms): 28 s on 8 vCPUs (AMD EPYC).", "CCSD(T) in a triple-zeta basis, and MP2 in a quadruple-zeta one, in the DFT code (6 atoms): 5 s on 4 vCPUs (AMD EPYC).", "search for the saddle point, with the learned potential OrbMol-v2 (15 atoms): 221 s on 4 vCPUs (AMD EPYC).", "PBE0-D3(BJ) saddle search and vibrations, in the DFT code (15 atoms): 121 s on 4 vCPUs (AMD EPYC)."]}